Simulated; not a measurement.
{"formula": "Fr3CoF7", "space_group": "Pbam", "property": "a calculation that gave no result", "of": {"calculation": "magnetocrystalline anisotropy", "settings": {"functional": "r2SCAN", "self-consistent": false}}, "method": {"name": "magnetocrystalline anisotropy, for the crystal as relaxed in r²SCAN+U (U = 2.3 eV on Co)", "program": "dft"}, "notes": ["The remaining notes are on the crystal's structure and ground state.", "Nearly all the compounds of Fr from which the hull is built are copies of like elements' compounds, so a missing competing phase is likelier than usual.", "In our tests on five chlorides and bromides, the gap in r²SCAN with a U was up to 1.5 eV too narrow. We have tested no fluoride, whose gap may be several eV too narrow.", "r²SCAN+U can choose the wrong magnetic order, or give one to a crystal that really has none.", "With a U, an order of the d orbitals can distort a crystal far more than it really does."], "caution": "The crystal's structure or ground state is in some doubt; see the notes after the results.", "structure": {"cell": {"a": 8.436, "b": 8.469, "c": 6.362}, "sites": [["Fr", "2a", 0, 0, 0], ["Fr", "4h", 0.1917, 0.3077, 0.5], ["Co", "2c", 0, 0.5, 0], ["F", "2b", 0, 0, 0.5], ["F", "4g", 0.1492, 0.3499, 0], ["F", "8i", 0.1074, 0.6035, 0.2006]], "relaxed_in": "r²SCAN+U (U = 2.3 eV on Co)", "starting_structure": "a guess, made by putting other elements into another crystal's structure, with its cell estimated from like compounds, by learned potentials and a fit to DFT's volumes"}, "ground_state": {"method": "r²SCAN+U", "program": "dft", "energy_above_hull_meV_per_atom": 0, "magnetic_order": "ferromagnetic", "kind_of_order_is_decided_in_this_method": false}, "notes_on_the_results": {"notes": ["The anisotropy is not settled, since the spins' response to spin–orbit coupling could not be solved in second variation. Self-consistent runs, which don't need that response, weren't made.", "The remaining notes are on the crystal's structure and ground state.", "The crystal's structure is within 0.1 Å of space group P4/mbm.", "The crystal's relaxation began in space group P4/mbm with 22 atoms in the primitive cell, and didn't keep that symmetry.", "The magnetic order is undecided, since the lowest states are too close to rank with confidence."]}, "run_times": {"this_calculation": ["r²SCAN single point with force-theorem magnetic anisotropy, stopped by an error (22 atoms, 36 k-points, spin-polarised): 40 s on 16 vCPUs (AMD EPYC).", "r²SCAN single point (22 atoms, 36 k-points, spin-polarised): 2.0 min on 4 vCPUs (Intel Xeon).", "r²SCAN single point (22 atoms, 54 k-points, spin-polarised): 64 s on 16 vCPUs (Intel Xeon).", "pymatgen, Ewald sums of magnetic dipoles: 1 s on 4 vCPUs (AMD EPYC).", "Together these used 36 vCPU-minutes."]}}